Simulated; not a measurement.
{"formula": "RbLaCdS3", "space_group": "Cmcm", "property": "band gap", "method": {"name": "HSE06, without phonons or spin–orbit coupling, but for the values that name the coupling", "program": "dft", "known_error": "In our tests on 150 semiconductors to which it gave 1 to 4 eV, HSE06 missed the measured gap by 0.3 eV on average, and was up to about 1 eV too narrow in ionic ones."}, "notes": ["Coordinates of k are in the reciprocal axes of the conventional cell."], "structure": {"cell": {"a": 4.291, "b": 14.435, "c": 11.191}, "sites": [["Rb", "4c", 0, 0.2577, 0.25], ["La", "4a", 0, 0, 0], ["Cd", "4c", 0, 0.5389, 0.25], ["S", "4c", 0, 0.9366, 0.25], ["S", "8f", 0, 0.3731, 0.5592]], "relaxed_in": "r²SCAN+rVV10", "starting_structure": "a calculated one from the Alexandria database"}, "values": {"band_gap_eV": 3.51, "gap_type": "direct", "valence_top_at": "Γ", "conduction_bottom_at": "Γ", "least_direct_gap_eV": 3.51, "band_gap_with_spin_orbit_eV": 3.49}, "ground_state": {"method": "r²SCAN+rVV10", "program": "dft", "energy_above_hull_meV_per_atom": 32, "band_gap_eV": 2.94, "magnetic_order": "none"}, "notes_on_the_results": {"notes": ["The valence bands are as high at a point near k = (0.12, 0, 0.03), to within 0.01 eV.", "The gap with spin–orbit coupling is HSE06's, less the 0.02 eV that the coupling takes from the gap in r²SCAN on this structure."]}, "run_times": {"this_property": ["HSE06 single point with band energies (12 atoms, 24 k-points, bands at 5 k-points): 18 s on 16 vCPUs (Intel Xeon).", "r²SCAN single point, 2 runs (12 atoms): 8 s (24 k-points) and 14 s (108 k-points) on 4 vCPUs (Intel Xeon).", "r²SCAN single point with band energies, 3 runs (12 atoms, 24 k-points): from 12 s (bands at 15 k-points) to 18 s (bands at 52 k-points) on 4 vCPUs (Intel Xeon), summing to 43 s.", "r²SCAN+SOC single point with band energies (12 atoms, 24 k-points, with a search for the band edges over many further k-points): 32 s on 16 vCPUs (Intel Xeon).", "Together these used 18 vCPU-minutes.", "Of these, the runs added for a study of the band edges with spin–orbit coupling (methods run: r²SCAN, r²SCAN+SOC) used 13 vCPU-minutes.", "A calculation may also rest on runs that weren't added for it."]}}